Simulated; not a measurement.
{"formula": "Li4ReO5", "space_group": "P-1", "property": "magnetic ground state among collinear orders", "method": {"name": "r²SCAN", "program": "dft", "known_error": "On insulators without a U in our tests, it told rightly whether a magnet has a net moment or is an antiferromagnet in 124 of 135, missed measured ordered moments by 0.4 μB on average, and gave an order to 9 of 22 that really have none. Its competing phases and elements may have used any of our builds. Put on one zero, their energies agreed within 0.13 meV per atom in nine of ten, but about one magnetic run in fifty ended in another state."}, "notes": ["The moments are spins alone, and a site's is that within a sphere whose radius is about 0.4 of its atom's shortest bond. That holds only a third to three quarters of a 4d or 5d ion's spin.", "A label such as O2 counts that element's sites, in the structure's order.", "The values with spin–orbit coupling rest on a further run, with no atom moved and the spins started along c. All the others leave it out.", "The magnetic orders were compared without spin–orbit coupling, which is strong on Re, and can change which is lowest."], "caution": "Some of these results are doubtful; see the notes after them.", "values": {"magnetic_order": "ferromagnetic", "kind_of_order_is_decided_in_this_method": false, "net_moment_μB_per_formula_unit": 1.0, "magnetisation_T": 0.13, "site_moments_μB": {"Re": 0.41, "O2": 0.1, "O4": 0.05, "O5": 0.1}, "with_spin_orbit": {"sizes_of_spin_moments_μB": {"Re": 0.39}, "net_spin_moment_μB_per_formula_unit": 0.96}, "without_it_on_the_same_k_points": {"sizes_of_spin_moments_μB": {"Re": 0.41}, "net_spin_moment_μB_per_formula_unit": 1.0}, "list_of_orders": [{"order": "parallel spins", "energy_meV_per_magnetic_atom": 0}, {"order": "spins opposed in none of the Re–Re pairs at 3.15 Å, none at 4.92 Å, none at 4.94 Å and all at 5.08 Å", "energy_meV_per_magnetic_atom": 0.4}, {"order": "spins opposed in none of the Re–Re pairs at 3.15 Å, all at 4.92 Å, none at 4.94 Å and none at 5.08 Å", "energy_meV_per_magnetic_atom": 1.7}, {"order": "spins opposed in none of the Re–Re pairs at 3.15 Å, none at 4.92 Å, all at 4.94 Å and all at 5.08 Å", "energy_meV_per_magnetic_atom": 2.3}, {"order": "spins opposed in all of the Re–Re pairs at 3.15 Å, none at 4.92 Å, none at 4.94 Å and all at 5.08 Å", "energy_meV_per_magnetic_atom": 9.5}]}, "structure": {"cell": {"a": 4.993, "b": 5.075, "c": 7.726, "alpha": 108.19, "beta": 101.16, "gamma": 101.53}, "sites": [["Li", "1a", 0, 0, 0], ["Li", "1f", 0.5, 0, 0.5], ["Li", "2i", 0.0811, 0.1916, 0.6891], ["Li", "2i", 0.2028, 0.4039, 0.4048], ["Li", "2i", 0.2938, 0.5849, 0.0996], ["Re", "2i", 0.3928, 0.789, 0.7869], ["O", "2i", 0.0803, 0.6205, 0.8496], ["O", "2i", 0.1658, 0.805, 0.5651], ["O", "2i", 0.2803, 0.0049, 0.2425], ["O", "2i", 0.362, 0.1829, 0.9575], ["O", "2i", 0.4446, 0.4292, 0.6599]], "relaxed_in": "r²SCAN", "starting_structure": "a calculated one from the Open Quantum Materials Database"}, "ground_state": {"method": "r²SCAN", "program": "dft", "energy_above_hull_meV_per_atom": 15}, "notes_on_the_results": {"notes": ["By their coarse meshes of k-points, the list's energies can be several meV off.", "The magnetic order is undecided, since the lowest states are too close to rank with confidence. One of them has opposed spins and no net moment, and the values are for another.", "This is the lowest state found from 18 collinear starts. The list's distances and energies, per Re, are from rougher runs with fewer k-points, on the structure relaxed from parallel spins. With the full k-points, and relaxed only where that promised a gain, the best other state lies 0.4 meV per Re higher. The gap depends on the order: in r²SCAN and on the same k-points, another state, with opposed spins and no net moment, has a gap that is 0.16 eV wider. The list leaves out further states, from +2.4 up.", "Without a U, the gap in r²SCAN of a compound with moments on an open d shell can be several times too narrow."]}}